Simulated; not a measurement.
{"formula": "Cu(SO4)2", "space_group": "C2/m", "property": "orbital make-up of the electronic states", "method": {"name": "r²SCAN+rVV10, with Löwdin's projections of the states", "program": "our DFT code", "known_error": "In our tests on 61 crystals, our DFT code and VASP agreed within 0.05 eV on a centre and 1 point on a share nine times in ten, but another choice of orbitals often changes a share by 10 to 60% of itself, and typically moves a centre by 0.1 eV, or by 0.3 for an early metal's d and 0.7 for a metal's p."}, "notes": ["Our DFT code projects the states on free atoms' orbitals, made orthogonal by Löwdin's method, and our own script averages over energy, so counts and shares are approximate.", "A shell's centre is the mean energy of the middle 80% of its filled states, over all its element's atoms, and its marks are the means around their 10% and 90% points. Its count includes its share of the bonds, so a formally empty shell has one too.", "What a shell has below the lowest energy that is counted, as in the 2s bands of N, O and F, is left out, so its count can be short.", "Energies are from the valence-band top, and states are counted down to −12 eV. A shell may have gaps between its marks, so its centre is a mean and needn't be a level. Weight in a distant band can pull a mark far out, and the centre too.", "The shares of the highest filled and the lowest empty state are means over any states that are degenerate with them. Those within 0.3 eV can differ, since a flatter band nearby can outweigh that state.", "The rest of the states lies in shells that aren't named, such as most elements' outer s, or in no orbital, as between the atoms. Most metals' empty p shells aren't projected on, so their neighbours' counts and shares take in part of that weight.", "The remaining notes are on the crystal's structure and ground state.", "Without a U, the gap in r²SCAN+rVV10 of a compound with moments on an open d shell can be several times too narrow.", "r²SCAN+rVV10 can choose the wrong magnetic order, or give one to a crystal that really has none."], "caution": "The crystal's structure or ground state is in some doubt; see the notes after the results.", "structure": {"cell": {"a": 8.989, "b": 6.781, "c": 4.572, "beta": 83.58}, "sites": [["Cu", "2a", 0, 0, 0], ["S", "4i", 0.2032, 0, 0.3376], ["O", "4i", 0.18, 0, 0.6614], ["O", "4i", 0.3598, 0, 0.2407], ["O", "8j", 0.1161, 0.1678, 0.212]], "relaxed_in": "r²SCAN+rVV10", "starting_structure": "a calculated one from the Alexandria database"}, "values": {"filled_shells": {"Cu 3d": {"electrons_per_atom": 9.0, "centre_eV": -3.5, "lower_mark_eV": -6.2, "upper_mark_eV": -1.6}, "S 3p": {"electrons_per_atom": 1.2, "centre_eV": -6.2, "lower_mark_eV": -7.3, "upper_mark_eV": -3.0}, "O 2p": {"electrons_per_atom": 4.7, "centre_eV": -3.21, "lower_mark_eV": -7.2, "upper_mark_eV": -0.6}}, "shares_within_0.3_eV_of_the_valence_band_top_percent": {"O 2p": 96, "Cu 3d": 3, "the rest": 1}, "shares_within_0.3_eV_of_the_conduction_band_bottom_percent": {"O 2p": 70, "Cu 3d": 27, "the rest": 2}, "shares_of_the_highest_filled_state_percent": {"O 2p": 99, "the rest": 1}, "shares_of_the_lowest_empty_state_percent": {"O 2p": 71, "Cu 3d": 26, "the rest": 2}}, "ground_state": {"method": "r²SCAN+rVV10", "program": "our DFT code", "energy_above_hull_meV_per_atom": 146, "magnetic_order": "antiferromagnetic", "kind_of_order_is_decided_in_this_method": false}, "notes_on_the_results": {"notes": ["The remaining notes are on the crystal's structure and ground state.", "The crystal's relaxation moved far from the starting structure.", "The magnetic order is undecided, since the lowest states are too close to rank with confidence.", "The gap depends on the order: in r²SCAN+rVV10 and on the same k-points, another state, with a net moment of 1.0 μB per formula unit, has a gap that is 0.07 eV narrower."]}, "run_times": {"this_property": ["Our DFT code, r²SCAN+rVV10 single point with density of states (22 atoms, 140 k-points, 672-point k-mesh for the density of states, spin-polarised): 96 s on 16 vCPUs (AMD EPYC)."]}}